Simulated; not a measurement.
{"formula": "K2AgI4", "space_group": "P2_1/m", "property": "orbital make-up of the electronic states", "method": {"name": "r²SCAN+rVV10, with Löwdin's projections of the states", "program": "our DFT code", "known_error": "In our tests on 61 crystals, our DFT code and VASP agreed within 0.05 eV on a centre and 1 point on a share nine times in ten, but another choice of orbitals often changes a share by 10 to 60% of itself, and typically moves a centre by 0.1 eV, or by 0.3 for an early metal's d and 0.7 for a metal's p."}, "notes": ["Our DFT code projects the states on free atoms' orbitals, made orthogonal by Löwdin's method, and our own script averages over energy, so counts and shares are approximate.", "A shell's centre is the mean energy of the middle 80% of its filled states, over all its element's atoms, and its marks are the means around their 10% and 90% points. Its count includes its share of the bonds, so a formally empty shell has one too.", "Energies are from the Fermi level, and states are counted down to −12 eV, or −17 for K 3p and I 5p. A shell may have gaps between its marks, so its centre is a mean and needn't be a level. Weight in a distant band can pull a mark far out, and the centre too.", "Densities of states are of both spins, and are converged to about 5%, except beside narrow peaks and in dips. Those at the Fermi level are averaged over about 0.1 eV, so beside a steep edge they take in its tail.", "The empty d shell of K isn't projected on, though those of Ca, Sr and Ba are. So the other atoms' figures take in part of that weight, and can read up to about a fifth higher than they would beside one of those three.", "The rest of the states lies in shells that aren't named, such as most elements' outer s, or in no orbital, as between the atoms. Most metals' empty p shells aren't projected on, so their neighbours' counts and shares take in part of that weight.", "These states are calculated without spin–orbit coupling, which would split I 5p."], "caution": "The crystal's structure or ground state is in some doubt; see the notes after the results.", "structure": {"cell": {"a": 8.38, "b": 6.675, "c": 9.998, "beta": 107.41}, "sites": [["K", "2e", 0.2288, 0.25, 0.4337], ["K", "2e", 0.2338, 0.25, 0.9323], ["Ag", "2e", 0.7831, 0.25, 0.8217], ["I", "2e", 0.9225, 0.25, 0.1076], ["I", "2e", 0.9168, 0.25, 0.6023], ["I", "4f", 0.4898, 0.5066, 0.7474]], "relaxed_in": "r²SCAN+rVV10", "starting_structure": "a calculated one from the Alexandria database"}, "values": {"filled_shells": {"K 3p": {"electrons_per_atom": 6.0, "centre_eV": -13.38, "lower_mark_eV": -13.5, "upper_mark_eV": -13.2}, "Ag 4d": {"electrons_per_atom": 9.9, "centre_eV": -3.19, "lower_mark_eV": -3.8, "upper_mark_eV": -1.2}, "I 5p": {"electrons_per_atom": 5.5, "centre_eV": -1.9, "lower_mark_eV": -3.8, "upper_mark_eV": -0.7}}, "states_at_the_fermi_level_per_eV_per_atom": 0.093, "mean_states_per_eV_per_atom_in_ranges_from_the_fermi_level": {"−1.5 to 0 eV": 1.03, "−0.3 to 0 eV": 0.1, "0 to 0.3 eV": 0.093, "0 to 1.5 eV": 0.095}, "shares_at_the_fermi_level_percent": {"I 5p": 89, "Ag 4d": 8, "the rest": 3}, "states_at_the_fermi_level_per_eV_per_atom_of_its_element": {"Ag 4d": 0.051, "I 5p": 0.15}}, "ground_state": {"method": "r²SCAN+rVV10", "program": "our DFT code", "energy_above_hull_meV_per_atom": 36, "magnetic_order": "none"}, "notes_on_the_results": {"notes": ["Within 1.5 eV of the Fermi level the density of states, per eV and atom and averaged over about 0.1 eV, is highest (1.58) at −0.65 eV. It stays above half of that from −2.12 to −0.48 eV, which reaches beyond those 1.5 eV. Within 1.5 eV of the Fermi level it is lowest (0.000) at the upper end of that range.", "The remaining notes are on the crystal's structure and ground state.", "By the formula's charges, there are holes on its Ag or its anions, which r²SCAN+rVV10 may spread too far. So the real crystal may have moments or a gap, as most other salts with such holes do in our calculations."]}, "run_times": {"this_property": ["Our DFT code, r²SCAN+rVV10 single point with density of states (14 atoms, 120 k-points, 630-point k-mesh for the density of states): 2.5 min on 16 vCPUs (Intel Xeon)."]}}